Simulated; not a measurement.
{"formula": "FeRh2Ir", "space_group": "Cmmm", "property": "magnetocrystalline anisotropy and orbital moments", "method": {"name": "r²SCAN with spin–orbit coupling, in the projected form, by second variation, summed by tetrahedra", "program": "dft", "known_error": "On 20 ferromagnetic metals in our tests, given their measured structures and orders, it had the measured easy direction for 16 and the anisotropy constant within a factor of two for 10, but another order can reverse its sign. r²SCAN has no unique form for spins that can tilt. On 60 random magnets with small cells, in the DFT code but with smearing, older PAW data and coarser k-meshes, the spin–orbit part in its multicollinear form, which we trust less, differed from the projected form's by a median of 21%, and had the other sign for 6. In the projected form, second variation came within 10% of self-consistent runs for 56 of the 58 of those that had both."}, "notes": ["The anisotropy is for 0 K, and includes the dipolar energy. We haven't tested the orbital moments against measurements.", "The remaining notes are on the crystal's structure and ground state.", "r²SCAN puts the magnetic metals Cr, Fe and Co too low in energy beside many of their compounds, so one that has been made can seem unstable, most of all where that element is among its competing phases.", "r²SCAN can give a metal moments that are too large, or that the real one lacks, and can choose the wrong order."], "caution": "Some of these results are doubtful; see the notes after them.", "structure": {"cell": {"a": 5.374, "b": 7.503, "c": 2.695}, "sites": [["Fe", "2a", 0, 0, 0], ["Rh", "4f", 0.25, 0.25, 0.5], ["Ir", "2b", 0.5, 0, 0]], "relaxed_in": "r²SCAN", "starting_structure": "a calculated one from the Alexandria database"}, "values": {"anisotropy_constant_MJ_per_m3": 0.0099, "anisotropy_energy_meV_per_magnetic_atom": 0.0034, "hard_axis": "a", "direction_is_clear_of_the_k_point_error": false, "orbital_moments_μB": {"spins along c": {"Fe": 0.064, "Ir": -0.028}, "spins along b": {"Fe": 0.065, "Ir": -0.024}}}, "ground_state": {"method": "r²SCAN", "program": "dft", "energy_above_hull_meV_per_atom": 11, "magnetic_order": "antiferromagnetic"}, "notes_on_the_results": {"notes": ["In the calculated order, spins are parallel out to 2.69 Å, and opposed in all of the Fe–Fe pairs at 4.61 Å and in all at 5.34 Å. The real crystal's pattern can be another.", "Spin–orbit coupling is added to the collinear state by second variation. In r²SCAN the spin moments within atomic spheres are Fe ±3.34, Ir ±0.03 μB.", "The easiest direction comes out as c. Spins along b cost 0.003 meV per magnetic atom more, and along a, the hardest, 0.808. The barrier between the first two is K = 0.010 MJ/m³, to within about 0.079 from the k-points and how they are summed. K is too near its error, so which direction is easier isn't settled.", "In meV per magnetic atom, the energy along b less that along c is made of −0.064 from spin–orbit coupling in second variation with smearing, −0.054 from removing the smearing and +0.121 from the dipolar fields between the atoms (without a sample's shape). Half the change in each element's spin–orbit energy is Fe +0.089, Rh −0.300, Ir +0.260. That splits what two elements cause together equally between them, and would add up to the first part if second order were exact. Here the shares add up to +0.049, which is far from it, so they are at best a rough guide to which element causes the anisotropy.", "Orbital moments are means over a site's atoms, projected on orthogonalised (Löwdin) atomic orbitals, in second variation, and positive where parallel to the atom's spin.", "The elements' parts nearly cancel, so second variation may be far off a self-consistent result.", "The dipolar part is summed over the spin density of the run without spin–orbit coupling. It leaves out each atom's field on itself, taking an atom to be all the points that lie nearest to it. With touching spheres as the atoms, it would be +0.120 meV per magnetic atom, in place of +0.121.", "In its projected form, r²SCAN sees the spin density only along the direction that is being tested, so a tilt of the spins away from that direction has no exchange field.", "The finest k-mesh has 10,368 points. The directions' energies are summed on it by tetrahedra, which have no smearing but converge more slowly with the k-mesh. The density, the spin and orbital moments and the elements' shares have a Gaussian smearing of 0.1 eV. The PAW data and the cutoff, of 627 eV, are the defaults of the DFT code."]}, "run_times": {"this_property": ["r²SCAN single point (8 atoms, 384 k-points, spin-polarised): 30 s on 4 vCPUs (Intel Xeon).", "NumPy and SciPy, dipolar sum over the spin density: 3 s on 4 vCPUs (Intel Xeon).", "r²SCAN single point with force-theorem magnetic anisotropy, continued from the converged state, 2 runs (8 atoms, 384 k-points, spin-polarised): 5.9 min (3,072-point k-mesh for the non-self-consistent bands) and 13 min (10,368-point k-mesh for the non-self-consistent bands) on 4 vCPUs (Intel Xeon).", "Together these used 77 vCPU-minutes."]}}